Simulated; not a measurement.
{"formula": "SrCaFeNbO6", "space_group": "F-43m", "property": "lattice thermal conductivity", "of": {"temperature_K": 300}, "method": {"name": "harmonic phonons by finite displacements in r²SCAN+U", "program": "Our DFT code for the forces and phonopy 4.13 for the interpolation, with our own scripts for the force constants and sums", "known_error": "In our tests of r²SCAN, 11 of 136 crystals with a measured structure had an imaginary mode, and in 7 crystals whose lowest mode was at 20i to 73i cm⁻¹, VASP's lay within 9 cm⁻¹ of it."}, "notes": ["Its magnetic state has less symmetry than its space group, as has any distortion that comes with it, which can split modes, and where it makes two kinds of one named point, the softer is listed.", "The remaining notes are on the crystal's structure and ground state.", "In our tests on oxides, the gap in r²SCAN with a U missed measured ones by 0.5 eV on average, and was about as often too wide as too narrow.", "r²SCAN+U can choose the wrong magnetic order, or give one to a crystal that really has none."], "caution": "Some of these results are doubtful; see the notes after them.", "structure": {"cell": {"a": 7.909}, "sites": [["Sr", "4a", 0, 0, 0], ["Ca", "4b", 0.5, 0.5, 0.5], ["Fe", "4c", 0.25, 0.25, 0.25], ["Nb", "4d", 0.75, 0.75, 0.75], ["O", "24g", 0.5013, 0.25, 0.25]], "relaxed_in": "r²SCAN+U (U = 2.5 eV on Fe)", "starting_structure": "a calculated one from the Materials Project"}, "values": {"conductivity_W_per_m_K": null}, "ground_state": {"method": "r²SCAN+U", "program": "our DFT code", "energy_above_hull_meV_per_atom": 59, "magnetic_order": "antiferromagnetic"}, "notes_on_the_results": {"notes": ["No conductivity was calculated, since the Boltzmann equation needs every phonon to be real.", "There are imaginary modes at 4 of the 4 wavevectors that were calculated. The lowest calculated mode is 187i cm⁻¹ at Γ. It has 100% of its kinetic energy on O. O moves furthest. So the crystal would distort at 0 K, unless zero-point motion prevents it. Heat can make such a structure stable, which harmonic phonons can't show."]}, "run_times": {"this_property": ["Our DFT code, r²SCAN+U single point (20 atoms, 64 k-points, spin-polarised): 38 s on 4 vCPUs (AMD EPYC).", "Our DFT code, r²SCAN+U single point, 60 runs (spin-polarised): from 18 s (20 atoms, 64 k-points) to 64 s (40 atoms, 32 k-points) on 16 vCPUs (AMD EPYC), summing to 36 min.", "Our DFT code, PBEsol+U single point, 2 runs (20 atoms, spin-polarised): 7 s (32 k-points) and 32 s (196 k-points) on 4 vCPUs (AMD EPYC).", "Our DFT code, PBEsol+U relaxation (20 atoms, 32 k-points, spin-polarised, 9 steps): 37 s on 4 vCPUs (AMD EPYC).", "Our DFT code, PBEsol+U single point with band energies, 2 runs (20 atoms, 196 k-points, spin-polarised): 13 s (bands at 6 k-points) and 20 s (bands at 35 k-points) on 16 vCPUs (AMD EPYC).", "Our DFT code, PBEsol+U DFPT permittivity and Born charges with their ground state (20 atoms, 64 k-points, further k-points of its own for the field's response, spin-polarised): 23 s on 16 vCPUs (AMD EPYC).", "phonopy, phonon spectrum and thermal properties from given force constants (10 atoms): 5 s on 4 vCPUs (Intel Xeon).", "phonopy, phonon density of states from given force constants (10 atoms): 4 s on 4 vCPUs (Intel Xeon).", "Together these used 10 vCPU-hours."]}}